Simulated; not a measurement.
{"formula": "Ta3VSe6", "space_group": "P6_322", "property": "electric field gradients and quadrupole couplings", "method": {"name": "r²SCAN", "program": "dft", "known_error": "In our tests on 74 crystals, none a known magnet or with a U, 83 quadrupole couplings lay typically 10% from the measured ones, but small ones can be far off, and in four salts with nearly degenerate d orbitals Fe's Mössbauer splittings were mostly 1.6 to 3 times too large."}, "notes": ["The gradients are for atoms at rest. Vzz is the tensor's principal value of largest size. A coupling is the size of eQVzz/h, for the isotope's tabulated quadrupole moment Q (Stone, IAEA, INDC(NDS)-0833, 2021). A site's number counts its element's sites in the structure's order.", "Spin–orbit coupling is left out, which can move the gradients at and beside Ta. In our tests it moved some heavy elements' by next to nothing, and Bi's in Bi₂Se₃ by over half.", "The gradients are those of the magnetic state, whose order, uneven filling of the orbitals or slight distortion can give a site a gradient or an asymmetry that the structure's symmetry forbids. Where it makes a site's atoms differ, the largest is given. An NQR line leaves out the hyperfine field of that order, which would split it.", "The remaining notes are on the crystal's structure and ground state.", "r²SCAN can give a metal moments that are too large, or that the real one lacks, and can choose the wrong order."], "caution": "Some of these results are doubtful; see the notes after them.", "structure": {"cell": {"a": 6.019, "c": 12.865}, "sites": [["Ta", "2a", 0, 0, 0], ["Ta", "4f", "1/3", "2/3", 0.0002], ["V", "2c", "1/3", "2/3", 0.25], ["Se", "12i", 0.0032, 0.3329, 0.8712]], "relaxed_in": "r²SCAN", "starting_structure": "a calculated one from the Materials Project"}, "values": {"sites": {"Ta1": {"Vzz_1e21_V_per_m2": -9.13, "asymmetry": 0.04, "isotope": "181Ta", "quadrupole_coupling_size_MHz": 700, "highest_NQR_line_MHz": 150}, "Ta2": {"Vzz_1e21_V_per_m2": -9.19, "asymmetry": 0.03, "isotope": "181Ta", "quadrupole_coupling_size_MHz": 704, "highest_NQR_line_MHz": 151}, "V": {"Vzz_1e21_V_per_m2": 1.3, "asymmetry": 0.06, "Vzz_axis": "along c", "isotope": "51V", "quadrupole_coupling_size_MHz": 1.64, "highest_NQR_line_MHz": 0.351}, "Se": {"Vzz_1e21_V_per_m2": 4.64, "asymmetry": 0.22}}}, "ground_state": {"method": "r²SCAN", "program": "dft", "energy_above_hull_meV_per_atom": 0, "magnetic_order": "antiferromagnetic", "kind_of_order_is_decided_in_this_method": false}, "notes_on_the_results": {"notes": ["Among the atoms of V, Vzz lies along 2 different directions.", "By Löwdin's projections, V's d orbitals hold 3.82 electrons, and dxy + dx²−y² − (dxz + dyz)/2 − dz² is +0.14, with z along the axis of Vzz. These counts move charge from anions to cations, so they compare only between sites with like neighbours, and to about 0.03 electron. A positive imbalance makes Vzz more positive, but uneven p orbitals, which aren't counted, often outweigh it.", "At Ta1, Ta2 and Se, a coarser mesh of k-points may change the gradient by up to a quarter, or by 0.04 × 10²¹ V/m² where it is small.", "The remaining notes are on the crystal's structure and ground state.", "The magnetic order is undecided, since the lowest states are too close to rank with confidence.", "The ground state's bands, in r²SCAN, touch or overlap only slightly, and that functional can close a real gap.", "Spin–orbit coupling takes the ground state's density of states at the Fermi level from 0.14 to 0.17 per eV per atom."]}, "run_times": {"this_property": ["r²SCAN single point with electric field gradients, 2 runs (40 atoms, spin-polarised): 2.3 min (72 k-points) and 5.0 min (120 k-points) on 16 vCPUs (AMD EPYC).", "r²SCAN single point (40 atoms, 128 k-points, spin-polarised): 6.2 min on 16 vCPUs (AMD EPYC).", "Together these used 3.6 vCPU-hours."]}}